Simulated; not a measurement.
{"formula": "CrTa3(PO4)6", "space_group": "R3", "property": "surface energy and band edges", "of": {"face": "(0 1 -1 2)", "terminations": ["2 O, with O at 1.13 Å beneath it as cut", "O, with O at 0.10 Å and O at 1.17 Å beneath it as cut"]}, "method": {"name": "r²SCAN+U (U = 1 eV on Cr) on a slab", "program": "dft"}, "notes": ["The cut parts a slightly buckled plane of atoms, and a face that ends in the whole plane can have very different values.", "The cut breaks 3.9 Ta–O (1.94 to 1.95 Å) and 1.3 Cr–O (1.97 Å) bonds per nm², for the two new faces together.", "The slab's two sides differ, so its energy and stress are their means, and any pair of numbers is in the order of the terminations.", "With a U, the d or f electrons at a face may have several states, and no other was sought.", "The slab is bare and stoichiometric. A learned potential (PET-OMat) chose its cut.", "The values leave out spin–orbit coupling.", "The remaining notes are on the crystal's structure and ground state.", "In our tests on oxides, the gap in r²SCAN with a U missed measured ones by 0.5 eV on average, and was about as often too wide as too narrow.", "r²SCAN+U can choose the wrong magnetic order, or give one to a crystal that really has none."], "caution": "Some of these results are doubtful; see the notes after them.", "values": {"mean_surface_energy_J_per_m2": null, "ionisation_energy_eV": null, "electron_affinity_eV": null}, "structure": {"cell": {"a": 8.597, "c": 22.245}, "sites": [["Cr", "3a", 0, 0, 0.0007], ["Ta", "3a", 0, 0, 0.2158], ["Ta", "3a", 0, 0, 0.4986], ["Ta", "3a", 0, 0, 0.7132], ["P", "9b", 0.0041, 0.2795, 0.104], ["P", "9b", 0.0078, 0.7176, 0.6073], ["O", "9b", 0.0115, 0.8194, 0.2649], ["O", "9b", 0.0155, 0.8235, 0.5504], ["O", "9b", 0.0492, 0.2107, 0.7608], ["O", "9b", 0.0576, 0.2098, 0.0511], ["O", "9b", 0.1525, 0.4749, 0.1158], ["O", "9b", 0.1608, 0.4725, 0.8289], ["O", "9b", 0.1818, 0.7223, 0.6156], ["O", "9b", 0.1749, 0.7113, 0.3272]], "relaxed_in": "r²SCAN+U (U = 1 eV on Cr)", "starting_structure": "a guess, made by putting other elements into another crystal's structure, and relaxing or resizing it with learned potentials", "slab": {"atoms": 102, "thickness_A": 18.6, "surface_cell": {"a": 8.6, "b": 8.92, "gamma": 90.0}}}, "ground_state": {"method": "r²SCAN+U", "program": "dft", "energy_above_hull_meV_per_atom": 0, "magnetic_order": "ferromagnetic", "kind_of_order_is_decided_in_this_method": false}, "notes_on_the_results": {"notes": ["As cut, the slab has an electric field inside, from a polar cut or from charge that passes between its sides, and it wasn't relaxed. Another termination of this face needn't have one. Such a field tilts a slab's levels, and makes its energy depend on its thickness. So its figures are unreliable, and none is given as a value.", "The remaining notes are on the crystal's structure and ground state.", "The magnetic order is undecided, since the lowest states are too close to rank with confidence. The spins lie 8.6 Å or more apart and hardly couple, so they would be paramagnetic at all but the lowest temperatures."], "on_the_method": {"known_error": "None applies, since it gives no value."}}, "run_times": {"this_property": ["The learned potential PET-OMat, first guess at the structure, which DFT may not use (34 atoms): 13 s on 4 vCPUs (AMD EPYC).", "The learned potential PET-OMat, screening and relaxations of candidate slabs, 7 runs: from 7 s (at most 96 atoms) to 16 min (at most 200 atoms, 11 faces) on 16 vCPUs (AMD EPYC), summing to 40 min.", "r²SCAN+U single point, 28 runs (spin-polarised): from 26 s (34 atoms, 36 k-points) to 18 min (102 atoms, 49 k-points, cell with vacuum) on 16 vCPUs, summing to 2.3 h.", "r²SCAN+U single point, 4 runs (170 atoms, 35 k-points, spin-polarised, cell with vacuum): 15 to 29 min each on 32 vCPUs, summing to 80 min.", "r²SCAN+U relaxation in a fixed cell, 9 runs (spin-polarised, cell with vacuum): from 70 s (68 atoms, 4 k-points, 11 steps) to 16 min (170 atoms, 6 k-points, 10 steps) on 16 vCPUs, summing to 79 min.", "r²SCAN+U relaxation in a fixed cell (170 atoms, 15 k-points, spin-polarised, cell with vacuum, 5 steps): 11 min on 32 vCPUs (AMD EPYC).", "r²SCAN+U single point with band energies, 3 runs (spin-polarised, cell with vacuum): from 15 min to 21 min (both of those: 170 atoms, 12 k-points, bands at 17 k-points) on 16 vCPUs, summing to 57 min.", "r²SCAN+U single point with band energies (34 atoms, 16 k-points, bands at 1 k-point, spin-polarised): 50 s on 4 vCPUs (Intel Xeon).", "HSE06 single point with band energies (34 atoms, 16 k-points, bands at 2 k-points, spin-polarised): 93 s on 16 vCPUs (AMD EPYC).", "HSE06 single point, 4 runs (spin-polarised, cell with vacuum): from 9.0 min (102 atoms, 4 k-points) to 17 min (102 atoms, 6 k-points) on 16 vCPUs, summing to 47 min.", "Together these used 145 vCPU-hours.", "These runs were for 5 cuts of its faces together."]}}